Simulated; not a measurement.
{"formula": "Cm(IO3)3", "space_group": "P2_1/c", "property": "relaxed structure and formation energy", "method": {"name": "r²SCAN", "program": "dft", "known_error": "On compounds of Pa to Cm in our tests, with or without rVV10, it missed over 50 measured formation enthalpies by 0.07 to 0.08 eV per atom and 147 volumes by 2.2% on average."}, "notes": ["DFT took every step of the relaxation. No distortion of lower symmetry was looked for, except any that an order of spins or orbitals brings, so the crystal may be unstable against one.", "The values with spin–orbit coupling rest on a further run, with no atom moved and the spins started along c. All the others leave it out. With Pa to Cm we haven't tested the coupling's effect on the formation energy against measurement, and it can differ much between functionals and between programs.", "The hull is built from a list of measured and predicted phases of these elements, in the same method. Most of those were relaxed by a learned potential and then loosely by DFT, which in a few left the potential's cell as it was.", "In our tests the cohesive energies of Th to Cm missed by up to 1 eV per atom.", "The density takes Cm's mass number as 247.", "A label such as I1 counts that element's sites, in the structure's order.", "A real form can lie above another if it is made at high pressure or temperature. DFT can also misrank two forms, as r²SCAN puts rutile above anatase, and hcp Co above bcc.", "Nearly all the compounds of Cm from which the hull is built are copies of like elements' compounds, so a missing competing phase is likelier than usual.", "Curium has no stable isotope, so this crystal is radioactive.", "The gap in r²SCAN is typically 20 to 30% too narrow, by our tests.", "With spin–orbit coupling a gap in r²SCAN is usually too narrow, so it needn't be nearer the real one than the gap without.", "r²SCAN can choose the wrong magnetic order, or give one to a crystal that really has none."], "caution": "Some of these results are doubtful; see the notes after them.", "values": {"formation_energy_eV_per_atom": -1.0, "energy_above_hull_meV_per_atom": 7, "cohesive_energy_eV_per_atom": 3.55, "band_gap_eV": 3.59, "gap_is_direct": true, "least_direct_gap_eV": 3.59, "density_g_per_cm3": 6.16, "volume_Å3_per_atom": 16.0, "magnetic_order": "antiferromagnetic", "kind_of_order_is_decided_in_this_method": false, "net_moment_μB_per_formula_unit": 0.0, "formation_energy_with_spin_orbit_eV_per_atom": -0.978, "band_gap_with_spin_orbit_eV": 2.83, "dimensions_of_bonding": 3, "is_polar": false, "nearest_neighbours_Å": {"I–O": 1.79, "Cm–O": 2.33}, "neighbours": {"Cm": "8 O at 2.33 to 2.57 Å", "I1, I2 and I3": "3 O at 1.79 to 1.82 Å [IO₃ trigonal pyramid]", "O1, O2, O3, O4, O5, O6, O7 and O9": "1 I at 1.79 to 1.82 Å and 1 Cm at 2.33 to 2.57 Å", "O8": "1 I at 1.81 Å"}, "lowest_mixture_of_other_formulas": [{"formula": "Cm(IO3)4", "space_group": "P4_2/n", "share_of_atoms": 0.747, "formation_energy_eV_per_atom": -0.748, "structure_is_by_analogy": true}, {"formula": "CmIO5", "space_group": "C2/c", "share_of_atoms": 0.231, "formation_energy_eV_per_atom": -1.467, "structure_is_by_analogy": true}, {"formula": "I2", "share_of_atoms": 0.022}], "energy_above_that_mixture_meV_per_atom": -102}, "structure": {"cell": {"a": 7.25, "b": 8.605, "c": 13.542, "beta": 99.9}, "sites": [["Cm", "4e", 0.1753, 0.2442, 0.1444], ["I", "4e", 0.1708, 0.708, 0.1125], ["I", "4e", 0.2685, 0.0196, 0.891], ["I", "4e", 0.3284, 0.5426, 0.8592], ["O", "4e", 0.0229, 0.523, 0.3865], ["O", "4e", 0.0286, 0.1698, 0.4844], ["O", "4e", 0.1469, 0.6885, 0.8257], ["O", "4e", 0.1633, 0.5301, 0.1838], ["O", "4e", 0.238, 0.2063, 0.8269], ["O", "4e", 0.3204, 0.0752, 0.0213], ["O", "4e", 0.3396, 0.0289, 0.2343], ["O", "4e", 0.3604, 0.6649, 0.046], ["O", "4e", 0.4763, 0.1727, 0.6327]], "relaxed_in": "r²SCAN", "before_relaxation": {"source": "a measured one from the Crystallography Open Database", "space_group": "P2_1/c", "cell": {"a": 7.201, "b": 8.506, "c": 13.462, "beta": 100.14}, "sites": [["Cm", "4e", 0.1761, 0.2477, 0.1446], ["I", "4e", 0.1704, 0.7122, 0.1127], ["I", "4e", 0.2716, 0.0158, 0.8925], ["I", "4e", 0.3291, 0.5388, 0.8595], ["O", "4e", 0.026, 0.5259, 0.3866], ["O", "4e", 0.0323, 0.1687, 0.4832], ["O", "4e", 0.1441, 0.6831, 0.8258], ["O", "4e", 0.1675, 0.5346, 0.1855], ["O", "4e", 0.2425, 0.2045, 0.8275], ["O", "4e", 0.3218, 0.0721, 0.0234], ["O", "4e", 0.3431, 0.0319, 0.2348], ["O", "4e", 0.3583, 0.6698, 0.0451], ["O", "4e", 0.4778, 0.1727, 0.6303]]}}, "measured": ["Measured at an unlisted temperature: a = 7.201 Å, b = 8.506 Å, c = 13.462 Å and β = 100.14° (Sykora et al., Journal of Solid State Chemistry 177, 4413, 2004; COD 1535304). The relaxed volume is 2.5% larger. In the measured cell, the relaxed fractional coordinates put every atom within 0.06 Å of its measured place."], "notes_on_the_results": {"notes": ["The lowest orders that were compared lie within 1 meV per magnetic atom of each other, so in this method the crystal would order only below about 10 K, if at all, unless other pairs of spins couple more strongly.", "Through its 8 O, Cm shares corners with 8 I. Through its 3 O, I1 shares corners with 2 Cm. Through their 3 O, I2 and I3 each share corners with 3 Cm.", "The formation energy is relative to antiferromagnetic distorted double hcp Cm, solid I₂ and O₂ molecules.", "The crystal lies 7 meV per atom above another structure of this formula, in space group P2_1/c too but with its atoms arranged differently. That structure has a formation energy of −1.007 eV per atom and 15.5 Å³ per atom, and is listed with 52 atoms in its primitive cell. On its own mesh of k-points, that structure's gap is 3.6 eV in r²SCAN (a full calculation may find another magnetic order, and a gap that differs by about 1 eV).", "The magnetic order is undecided, since the lowest states are too close to rank with confidence.", "The gap depends on the order: in r²SCAN and on the same k-points, another state, with a net moment of 3.5 μB per formula unit, has a gap that is 0.08 eV narrower.", "The band gap is direct, at a point near k = (0.33, 0.4, −0.33). The valence bands are as high at the zone-boundary point k = (0.5, 0, 0), to within 0.01 eV. Here k is in the reciprocal axes of the conventional cell.", "Its band edges weren't searched for again with spin–orbit coupling, so its gap with that may be too wide."]}, "run_times": {"relaxation_and_ground_state": ["r²SCAN single point, 2 runs (52 atoms, 18 k-points, spin-polarised): 2.9 min (light settings) and 7.0 min on 4 vCPUs.", "r²SCAN single point, 17 runs (spin-polarised): from 41 s (52 atoms, 16 k-points, light settings) to 4.0 min (52 atoms, 48 k-points) on 16 vCPUs, summing to 27 min.", "r²SCAN single point (52 atoms, 48 k-points, spin-polarised): 22 s on one H100 GPU.", "r²SCAN relaxation (52 atoms, 18 k-points, spin-polarised, 10 steps): 7.7 min on 16 vCPUs (AMD EPYC).", "r²SCAN single point with band energies, 4 runs (52 atoms, spin-polarised): from 2.9 min (12 k-points, bands at 15 k-points) to 18 min (48 k-points, bands at 81 k-points) on 16 vCPUs (AMD EPYC), summing to 37 min.", "r²SCAN+SOC single point with band energies (52 atoms, 12 k-points, bands at 15 k-points): 45 min on 16 vCPUs (Intel Xeon).", "Together these used 32 vCPU-hours and 22 s of an H100."]}}